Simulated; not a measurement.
{"formula": "Hf2Sn", "space_group": "Pnma", "property": "electric field gradients and quadrupole couplings", "method": {"name": "r²SCAN", "program": "our DFT code", "known_error": "In our tests on 74 crystals, 83 quadrupole couplings of various elements lay typically 10% from the measured ones, and within 25% four times in five, though small ones can be far off."}, "notes": ["The gradients are for atoms at rest. Vzz is the tensor's principal value of largest size. A coupling is the size of eQVzz/h, for the isotope's tabulated quadrupole moment Q (Stone, IAEA, INDC(NDS)-0833, 2021). A site's number counts its element's sites in the structure's order.", "Spin–orbit coupling is left out, which can move the gradients at and beside Hf and Sn. In our tests it moved some heavy elements' by next to nothing, and Bi's in Bi₂Se₃ by over half."], "caution": "Some of these results are doubtful; see the notes after them.", "values": {"sites": {"Hf1": {"Vzz_1e21_V_per_m2": -11.7, "asymmetry": 0.33, "Vzz_axis": "towards a neighbouring Hf", "isotope": "177Hf", "quadrupole_coupling_size_MHz": 954, "highest_NQR_line_MHz": 202}, "Hf2": {"Vzz_1e21_V_per_m2": 8.3, "asymmetry": 0.52, "Vzz_axis": "at 12° to its shortest bond (to Sn)", "isotope": "177Hf", "quadrupole_coupling_size_MHz": 677, "highest_NQR_line_MHz": 141}, "Sn": {"Vzz_1e21_V_per_m2": 7.06, "asymmetry": 0.42}}}, "structure": {"cell": {"a": 5.895, "b": 4.789, "c": 9.137}, "sites": [["Hf", "4c", 0.1165, 0.25, 0.1987], ["Hf", "4c", 0.1483, 0.25, 0.5357], ["Sn", "4c", 0.1661, 0.25, 0.8675]], "relaxed_in": "r²SCAN", "starting_structure": "a calculated one from the Alexandria database"}, "ground_state": {"method": "r²SCAN", "program": "our DFT code", "energy_above_hull_meV_per_atom": 28, "magnetic_order": "none"}, "notes_on_the_results": {"notes": ["At Sn, a coarser mesh of k-points may change the gradient by up to a quarter, or by 0.04 × 10²¹ V/m² where it is small.", "The remaining notes are on the crystal's structure and ground state.", "Only estimates put some other structures of this formula higher, so one may still be lower. They rest partly on a stored DFT result in ABINIT's r²SCAN, shifted by a fit to the scale of our DFT code's r²SCAN, and partly on a structure that a learned potential relaxed, and DFT didn't."]}, "run_times": {"this_property": ["Our DFT code, r²SCAN single point with electric field gradients (12 atoms, 720 k-points): 20 s on 16 vCPUs (AMD EPYC).", "Our DFT code, r²SCAN single point with electric field gradients (12 atoms, 336 k-points): 72 s on 4 vCPUs (Intel Xeon).", "Together these used 10 vCPU-minutes."]}}